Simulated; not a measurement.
{"formula": "RbMnCl3", "space_group": "Pm-3m", "property": "lattice thermal conductivity", "of": {"temperature_K": 600}, "method": {"name": "the phonons' Boltzmann equation by relaxation times, with three-phonon and isotope scattering but none by spins, and wave-like tunnelling between branches, on forces from r²SCAN+U", "program": "The DFT code and phono3py 4.13, with our own scripts for the force constants", "known_error": "In our tests near 300 K, some in PBEsol, crystals that were too anharmonic for this method or had imaginary modes came out at 0.3 to 4 times the measured value."}, "notes": ["The crystal is taken as perfectly ordered, and any mixing of its elements on one kind of site, as in a solid solution, would usually lower the conductivity, and greatly if their masses differ widely.", "The forces are those of the antiferromagnetic state that was calculated, at 0 K. Heat that the spins carry is left out, and so is their scattering of phonons. That scattering would lower the lattice's part, above all where the spins are disordered. In our test at 300 K, MnF₂, MnO and MnTe, and NiO and Fe₂O₃ with a U, came out at 0.7 to 1.4 times their measured conductivities, but Cr₂O₃ at 3.4 times.", "The remaining notes are on the crystal's structure and ground state.", "In our tests on five chlorides and bromides, the gap in r²SCAN with a U was up to 1.5 eV too narrow.", "r²SCAN+U can choose the wrong magnetic order, or give one to a crystal that really has none."], "caution": "Some of these results are doubtful; see the notes after them.", "structure": {"cell": {"a": 5.071}, "sites": [["Rb", "1a", 0, 0, 0], ["Mn", "1b", 0.5, 0.5, 0.5], ["Cl", "3c", 0, 0.5, 0.5]], "relaxed_in": "r²SCAN+U (U = 1.7 eV on Mn)", "starting_structure": "a calculated one from the Materials Cloud three-dimensional crystals database, as copied in the data set Massive Atomic Diversity"}, "values": {"conductivity_W_per_m_K": null}, "ground_state": {"method": "r²SCAN+U", "program": "dft", "energy_above_hull_meV_per_atom": 0, "magnetic_order": "antiferromagnetic"}, "notes_on_the_results": {"notes": ["The conductivity isn't settled, since the fitted force constants give imaginary phonons, among them one of 15i cm⁻¹ at R (in the Brillouin zone of Pm-3m), with 100% of its kinetic energy on Cl, so the crystal may be unstable at 0 K in this method, though the error from the fit or the k-points can be as large in a soft mode.", "With the imaginary modes simply left out, phono3py gives 0.45 W/(m K) at 600 K, as a mean over directions. That is by relaxation times and tunnelling, and without four-phonon scattering. It may be far off, and counts as no value. In our test in DFT, five real crystals with modes of up to 110i cm⁻¹ came out at 0.3 to 1.9 times their measured conductivities.", "Its harmonic spectrum, by frozen waves, leaves it unsettled whether any mode is imaginary. The lowest came out at 9i cm⁻¹ at R."]}, "run_times": {"this_property": ["Drawing of randomly displaced supercells: 1 s on 4 vCPUs (AMD EPYC).", "r²SCAN+U single point, 32 runs (spin-polarised): from 9 s (50 atoms, 2 k-points) to 29 s (50 atoms, 9 k-points) on 16 vCPUs (AMD EPYC), summing to 7.7 min.", "r²SCAN+U single point, 18 runs (spin-polarised): from 19 s to 31 s (both of those: 40 atoms, 2 k-points) on 4 vCPUs (AMD EPYC), summing to 7.6 min.", "PBEsol+U single point, 2 runs (10 atoms, spin-polarised): 7 s (4×4×4 k-mesh) and 9 s (6×6×6 k-mesh) on 4 vCPUs (AMD EPYC).", "PBEsol+U relaxation (10 atoms, 4×4×4 k-mesh, spin-polarised, 4 steps): 10 s on 4 vCPUs (AMD EPYC).", "PBEsol+U single point with band energies, 2 runs (10 atoms, 6×6×6 k-mesh, spin-polarised): 10 s (bands at 5 k-points) and 13 s (bands at 20 k-points) on 4 vCPUs (AMD EPYC).", "PBEsol+U DFPT permittivity and Born charges with their ground state (10 atoms, 4×4×4 k-mesh, 4×4×4 k-mesh for the field's response in a reduced basis, 8×8×8 k-mesh for the sum of the electric susceptibility, spin-polarised): 68 s on 16 vCPUs (AMD EPYC).", "phono3py, harmonic phonons, after a fit of force constants to given forces (5 atoms, 2,197 q-points): 5 s on 16 vCPUs (Intel Xeon).", "phono3py, phonon Boltzmann transport by relaxation times with three-phonon scattering, after a fit of force constants to given forces (5 atoms, 2,197 q-points): 37 s on 16 vCPUs (Intel Xeon).", "Together these used 3.1 vCPU-hours."]}}